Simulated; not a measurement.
{"formula": "MgV4O9", "space_group": "P4/n", "property": "lattice thermal conductivity", "of": {"temperature_K": 600}, "method": {"name": "the phonons' Boltzmann equation with three-phonon, four-phonon and isotope scattering but none by spins, and wave-like tunnelling between branches, on forces from r²SCAN+U", "program": "The DFT code, phono3py 4.13 and FourPhonon 1.3, with our own scripts for the force constants", "known_error": "In our tests near 300 K, some in PBEsol, crystals that were too anharmonic for this method or had imaginary modes came out at 0.3 to 4 times the measured value."}, "notes": ["The crystal is taken as perfectly ordered, and any mixing of its elements on one kind of site, as in a solid solution, would usually lower the conductivity, and greatly if their masses differ widely.", "The forces are those of the antiferromagnetic state that was calculated, at 0 K. Heat that the spins carry is left out, and so is their scattering of phonons. That scattering would lower the lattice's part, above all where the spins are disordered. In our test at 300 K, MnF₂, MnO and MnTe, and NiO and Fe₂O₃ with a U, came out at 0.7 to 1.4 times their measured conductivities, but Cr₂O₃ at 3.4 times.", "An element's sites are numbered in the order in which the structure lists them.", "Wavevectors q are in the reciprocal axes of the conventional cell.", "The remaining notes are on the crystal's structure and ground state.", "r²SCAN+U can choose the wrong magnetic order, or give one to a crystal that really has none.", "A U can give moments to a compound with one d electron that really has none, as it does the metal SrVO₃, and VO₂, whose ions really pair."], "caution": "Some of these results are doubtful; see the notes after them.", "structure": {"origin_choice": 2, "cell": {"a": 8.165, "c": 4.821}, "sites": [["Mg", "2c", 0.25, 0.25, 0.317], ["V", "8g", 0.0338, 0.6584, 0.1401], ["O", "2a", 0.25, 0.75, 0], ["O", "8g", 0.0138, 0.3164, 0.5376], ["O", "8g", 0.0472, 0.1455, 0.0426]], "relaxed_in": "r²SCAN+U (U = 1 eV on V)", "starting_structure": "a calculated one from the Alexandria database"}, "values": {"conductivity_W_per_m_K": null}, "ground_state": {"method": "r²SCAN+U", "program": "dft", "energy_above_hull_meV_per_atom": 57, "magnetic_order": "antiferromagnetic"}, "notes_on_the_results": {"notes": ["The conductivity isn't settled, since at 600 K the calculated widths of its phonons are on average 14.4% of their frequencies, and we trust this perturbation theory only up to 8%. Without four-phonon scattering, whose calculated rates are unsure once they are so high, the mean width would be 8.4%. The fitted force constants give no imaginary phonon.", "The solution itself came to 1.43 W/(m K), as a mean over directions. That and the figures below may be far off, and count as no values. In our tests, crystals that were too anharmonic mostly came out at 0.4 to 0.9 times their measured conductivities, but CuI at 4 times. The force constants were fitted to the forces in 50 randomly displaced supercells, with Born charges found by perturbation theory with PBEsol+U, on the crystal as relaxed in that, with a U of 2.4 eV on V.", "By direction, the solution came to 1.64 W/(m K) in the plane of a and b, and 1.01 along c.", "The heat capacity is 3.27 MJ/(m³ K). In displacements as large as classical thermal motion's, the cubic forces are 22% of the harmonic ones. The strongest bonds set that figure, which says little of a loosely held atom. Over all the modes, most of which carry little heat, the phonons' widths are on average 14.4% of their frequencies, and would be 8.4% without four-phonon scattering. Four-phonon collisions make 29% of the scattering of those that carry the heat.", "Half of the heat is carried by phonons below 329 cm⁻¹, and nine tenths below 687, in a spectrum that reaches 1064 and whose widest gap runs from 729 to 950. Half is carried by free paths of over 0.62 nm, in modes that hold 10.0% of the heat capacity. Half is carried by phonons that are faster than 2.1 km/s, and half by those that live longer than 0.31 ps. These medians follow whichever modes still carry the heat, so more scattering can raise them.", "By frequency, in steps of 100 cm⁻¹ from zero, the shares of the heat are 25, 11, 9, 12, 14, 10, 12, 2, 0 and 2%, with 4% above 1000. By branch, counted from the lowest at each wavevector, the first 6 carry 5, 9, 7, 3, 2 and 2%, and the other 78 together 72%.", "These are the 8 modes with the largest shares of the heat on this mesh of 225 wavevectors, each with its number of equivalent wavevectors, its frequency, speed and lifetime, and their joint share: branch 2 at q = (1/5, 0, 1/9), ×8, 39 cm⁻¹, 3.6 km/s, 1.8 ps, 2.9%; branch 3 at q = (0, 0, 1/9), ×2, 40 cm⁻¹, 5.2 km/s, 3.0 ps, 2.7%; branch 3 at q = (1/5, 0, 0), ×4, 56 cm⁻¹, 6.2 km/s, 0.49 ps, 1.4%; branch 2 at q = (1/5, 0, 0), ×4, 21 cm⁻¹, 2.5 km/s, 2.2 ps, 1.1%; branch 69 at q = (1/5, 0, 1/9), ×8, 625 cm⁻¹, 7.5 km/s, 0.25 ps, 1.0%; branch 3 at q = (1/5, 0, 1/9), ×8, 63 cm⁻¹, 5.5 km/s, 0.26 ps, 1.0%; branch 4 at q = (0, 0, 2/9), ×2, 79 cm⁻¹, 4.7 km/s, 1.6 ps, 0.9%; branch 1 at q = (1/5, 1/5, 1/9), ×8, 43 cm⁻¹, 3.3 km/s, 0.55 ps, 0.7%. The modes nearest Γ also stand for the longer waves that the mesh misses, so their shares, and those of the lowest frequencies, depend on the mesh. The four-phonon rates are sampled at random, so the lifetime and share of a mode that is scattered mostly that way can be far off.", "It would be 31% higher without four-phonon scattering, the same with one isotope of each element, and the same by relaxation times, which treat every collision as resisting the flow. Tunnelling between modes gives 58% of it, or 0.84 W/(m K), which is left out of the shares of the heat above. Our own correction for the longest sound waves, which phono3py's mesh samples poorly, gives 2% of the conductivity. In grains of 100 nm, whose walls scatter every phonon, it is 1.42 W/(m K), or 99% as much. That includes 0.84 W/(m K) of tunnelling, which was calculated again with the walls' scattering added to the modes' widths. Of the heat in those grains, tunnelling aside, half is carried below 330 cm⁻¹ and nine tenths below 687, and the lowest three branches carry 20%. With tunnelling, the conductivity within such a grain is 1.64 W/(m K) along a, 1.64 along b and 0.99 along c. Tunnelling isn't calculated again for the mean values without four-phonon scattering and with one isotope of each element, but is held at 0.84 W/(m K).", "By the fitted force constants, the lowest optical mode at Γ is 62 cm⁻¹, moving the atoms mostly perpendicular to c, with 81% of its kinetic energy on O (74% on O2) and 19% on V; and the lowest mode of the waves that double the cell, at X, is 47 cm⁻¹, with 48% of its kinetic energy on V and 47% on O (28% on O2 and 14% on O3). A mode can be low because its atoms are heavy, so these shares needn't show which atom is held most loosely.", "At 600 K its phonons are strongly damped. Heat then also shifts their frequencies, which is left out, and can change the value by a third or more.", "A separate calculation of its harmonic spectrum, by frozen waves, found no imaginary mode at its own wavevectors."]}, "run_times": {"this_property": ["Drawing of randomly displaced supercells: 3 s on 4 vCPUs (AMD EPYC).", "r²SCAN+U single point, 54 runs (spin-polarised): from 23 s (84 atoms, 4 k-points) to 2.1 min (140 atoms, 2×2×2 k-mesh) on 16 vCPUs (AMD EPYC), summing to 40 min.", "PBEsol+U single point, 3 runs (28 atoms, spin-polarised): from 40 s (45 k-points) to 62 s (128 k-points) on 4 vCPUs (Intel Xeon), summing to 2.5 min.", "PBEsol+U search for the lowest filling of the orbitals (28 atoms, 8 k-points, spin-polarised, light settings): 12 s on 4 vCPUs (Intel Xeon 6975P-C).", "PBEsol+U relaxation (28 atoms, 45 k-points, spin-polarised, 5 steps): 42 s on 4 vCPUs (Intel Xeon 6975P-C).", "PBEsol+U single point with band energies, 3 runs (28 atoms, 128 k-points, spin-polarised): from 53 s (bands at 6 k-points) to 2.0 min (bands at 10 k-points) on 4 vCPUs, summing to 4.7 min.", "PBEsol+U DFPT permittivity and Born charges with their ground state (28 atoms, 48 k-points, further k-points of its own for the field's response, spin-polarised): 48 s on 16 vCPUs (AMD EPYC).", "phono3py and FourPhonon, phonon Boltzmann transport with three-phonon scattering and randomly sampled four-phonon processes, after a fit of force constants to given forces (28 atoms, 225 three-phonon q-points): 5.1 min on 16 vCPUs (AMD EPYC).", "Together these used 13 vCPU-hours."]}}